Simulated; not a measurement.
{"formula": "Tb3Co11B4", "space_group": "P6/mmm", "property": "Bader charges", "method": {"name": "r²SCAN, with Bader's analysis of the density", "program": "our DFT code", "known_error": "In our tests on ten compounds of lanthanides with 4f in the core, our DFT code's charge on the lanthanide was 0.03 to 0.08 e higher than VASP's, and no other element's differed by more."}, "notes": ["A Bader charge is not an oxidation state: in a salt it's usually smaller, and in an alloy it also counts how the atoms share the space.", "Our own script averages the atoms' charges, and gives any maximum of the density on a bond between two like atoms of a non-metal or metalloid to those atoms.", "Electrons between the atoms, as in an electride, count as an atom's unless the density has a maximum there.", "The remaining notes are on the crystal's structure and ground state.", "Tb is calculated as trivalent, with its 4f electrons held in the core, so their moment and levels are left out. Its PAW file is pslibrary's, regenerated with an added f projector that was set by agreement with VASP.", "r²SCAN puts the magnetic metals Cr, Fe and Co too low in energy beside many of their compounds, so one that has been made can seem unstable, most of all where that element is among its competing phases.", "r²SCAN can give a metal moments that are too large, or that the real one lacks, and can choose the wrong order."], "caution": "The crystal's structure or ground state is in some doubt; see the notes after the results.", "values": {"mean_charges_e": {"Tb": 1.5, "Co": -0.23, "B": -0.5}, "mean_basin_volumes_Å3": {"Tb": 15.0, "Co": 12.2, "B": 8.3}}, "structure": {"cell": {"a": 5.034, "c": 9.665}, "sites": [["Tb", "1a", 0, 0, 0], ["Tb", "2e", 0, 0, 0.3444], ["Co", "2c", "1/3", "2/3", 0], ["Co", "3g", 0.5, 0, 0.5], ["Co", "6i", 0.5, 0, 0.1999], ["B", "4h", "1/3", "2/3", 0.3519]], "relaxed_in": "r²SCAN", "starting_structure": "a calculated one from the Materials Project"}, "ground_state": {"method": "r²SCAN", "program": "our DFT code", "energy_above_hull_meV_per_atom": 41, "magnetic_order_without_4f_moments": "ferromagnetic", "kind_of_order_is_decided_in_this_method": false}, "notes_on_the_results": {"notes": ["The remaining notes are on the crystal's structure and ground state.", "The magnetic order is undecided, since the lowest states are too close to rank with confidence."]}, "run_times": {"this_property": ["Our DFT code, r²SCAN single point with Bader charges (18 atoms, 600 k-points, spin-polarised): 60 s on 16 vCPUs (AMD EPYC)."]}}